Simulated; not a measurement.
{"formula": "Ti3ZnC", "space_group": "Pm-3m", "property": "electric field gradients and quadrupole couplings", "method": {"name": "r²SCAN", "program": "dft", "known_error": "In our tests on 74 crystals, 83 quadrupole couplings of various elements lay typically 10% from the measured ones, and within 25% four times in five, though small ones can be far off."}, "notes": ["The gradients are for atoms at rest. Vzz is the tensor's principal value of largest size. A coupling is the size of eQVzz/h, for the isotope's tabulated quadrupole moment Q (Stone, IAEA, INDC(NDS)-0833, 2021)."], "values": {"sites": {"Ti": {"Vzz_1e21_V_per_m2": -12.6, "asymmetry": 0.0, "Vzz_axis": "along ⟨100⟩ (towards a neighbouring C)", "isotope": "49Ti", "quadrupole_coupling_size_MHz": 75.3, "highest_NQR_line_MHz": 16.1}, "Zn": {"Vzz_1e21_V_per_m2": 0.0}, "C": {"Vzz_1e21_V_per_m2": 0.0}}}, "structure": {"cell": {"a": 4.149}, "sites": [["Ti", "3c", 0, 0.5, 0.5], ["Zn", "1a", 0, 0, 0], ["C", "1b", 0.5, 0.5, 0.5]], "relaxed_in": "r²SCAN", "starting_structure": "a calculated one from the Alexandria database"}, "ground_state": {"method": "r²SCAN", "program": "dft", "energy_above_hull_meV_per_atom": 7, "magnetic_order": "none"}, "notes_on_the_results": {"notes": ["Among the atoms of Ti, Vzz lies along 3 different directions.", "The remaining notes are on the crystal's structure and ground state.", "The crystal lies 7 meV per atom above another structure of this formula, one built by analogy with a form of Ti₃NiC, in space group Cmcm."]}, "run_times": {"this_property": ["r²SCAN single point with electric field gradients, 2 runs (5 atoms): 7 s (2,916 k-points) and 12 s (5,488 k-points) on 4 vCPUs (AMD EPYC)."]}}